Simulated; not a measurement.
{"formula": "Zr2N2Se", "space_group": "Immm", "property": "band gap", "method": {"name": "HSE06, without phonons or spin–orbit coupling, but for the values that name the coupling", "program": "dft", "known_error": "In our tests on 150 semiconductors to which it gave 1 to 4 eV, HSE06 missed the measured gap by 0.3 eV on average, and was up to about 1 eV too narrow in ionic ones."}, "caution": "The crystal's structure or ground state is in some doubt; see the notes after the results.", "structure": {"cell": {"a": 3.626, "b": 4.123, "c": 12.031}, "sites": [["Zr", "4i", 0, 0, 0.1768], ["N", "4j", 0.5, 0, 0.2724], ["Se", "2b", 0, 0.5, 0.5]], "relaxed_in": "r²SCAN", "starting_structure": "a calculated one from the Alexandria database"}, "values": {"band_gap_eV": 2.49, "gap_type": "direct", "valence_top_at": "Γ", "conduction_bottom_at": "Γ", "least_direct_gap_eV": 2.49, "band_gap_with_spin_orbit_eV": 2.47}, "ground_state": {"method": "r²SCAN", "program": "dft", "energy_above_hull_meV_per_atom": 53, "band_gap_eV": 1.94, "magnetic_order": "none"}, "notes_on_the_results": {"notes": ["The gap with spin–orbit coupling is HSE06's, less the 0.02 eV that the coupling takes from the gap in r²SCAN on this structure.", "The remaining notes are on the crystal's structure and ground state.", "The crystal lies 53 meV per atom above another structure of this formula, one from the Materials Project in space group P6_3/mmc."]}, "run_times": {"this_property": ["HSE06 single point with band energies (5 atoms, 144 k-points, bands at 4 k-points): 9 s on 16 vCPUs (AMD EPYC).", "r²SCAN+SOC single point with band energies (5 atoms, 144 k-points, with a search for the band edges over many further k-points): 5 s on 16 vCPUs (AMD EPYC).", "Together these used 3.7 vCPU-minutes.", "Of these, the runs added for a study of the band edges with spin–orbit coupling (methods run: r²SCAN+SOC) used 80 vCPU-seconds.", "A calculation may also rest on runs that weren't added for it."]}}